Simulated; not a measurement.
{"formula": "Cu2CdGeTe3S", "space_group": "Cm", "property": "spin–orbit splittings at the band edges", "method": {"name": "r²SCAN with spin–orbit coupling", "program": "dft", "known_error": "In our tests on 11 semiconductors with no atom heavier than tellurium, r²SCAN's split-off energies were typically 5% under the measured ones (in Carrier and Wei, arXiv:cond-mat/0403409), while its gaps are usually too narrow, and its spin splittings have had only one test against measurement (Sakano et al., arXiv:1205.3005)."}, "notes": ["The bands, and so the gap, were made self-consistent with spin–orbit coupling, with no atom moved.", "Coordinates of k are in the reciprocal axes of the conventional cell.", "The remaining notes are on the crystal's structure and ground state.", "The ground state's two gaps alone don't show whether spin–orbit coupling has inverted the bands.", "r²SCAN+rVV10 puts Cu's and Ag's filled d levels too high, so such a compound's gap is typically 0.6 to 1.1 eV too narrow, and can close."], "caution": "Some of these results are doubtful; see the notes after them.", "values": {"r²SCAN_gap_without_the_coupling_eV": 0.22, "r²SCAN_gap_with_the_coupling_eV": 0.15, "valence_top_at": "near k = (0, 0.04, 0)", "conduction_bottom_at": "near k = (1, 0.02, −0.5)", "valence_spin_splitting_meV": 63, "valence_spin_splitting_coefficient_α_eV_Å": 1.5, "conduction_spin_splitting_meV": 28, "conduction_spin_splitting_coefficient_α_eV_Å": 0.91}, "structure": {"cell": {"a": 8.445, "b": 8.477, "c": 7.086, "beta": 125.56}, "sites": [["Cu", "4b", 0, 0.2242, 0], ["Cd", "2a", 0.4713, 0, 0.4572], ["Ge", "2a", 0.0076, 0, 0.4664], ["Te", "2a", 0.6253, 0, 0.1921], ["Te", "4b", 0.1309, 0.2377, 0.7524], ["S", "2a", 0.0962, 0, 0.2144]], "relaxed_in": "r²SCAN+rVV10", "starting_structure": "a calculated one from the Open Quantum Materials Database"}, "ground_state": {"method": "r²SCAN+rVV10", "program": "dft", "energy_above_hull_meV_per_atom": 34, "magnetic_order": "none"}, "notes_on_the_results": {"notes": ["In so narrow a gap the coupling may have inverted the bands, which this calculation doesn't check.", "r²SCAN's gap with the coupling, 0.15 eV, is well under HSE06's with spin–orbit coupling, 0.63, which can make the spin splittings many times too large.", "Without the coupling, the valence edge at Γ has three levels within 194 meV. With it, the second pair of levels there lies 151 meV lower than the first, and the third 430 meV lower. The closest fit to one threefold level has a split-off energy of 328 meV. That doesn't count as a value, since the coupling may have carried them past the other edge.", "Without the coupling, the conduction edge isn't a threefold level that lies clear of the other bands, so it gets no split-off energy.", "Spins at the valence edge: the band's two branches lie 63 meV apart. The edge lies 0.031 Å⁻¹ from Γ, where time reversal makes them meet, and 14 meV higher than the band there. Near Γ they part by 2αk, with a linear coefficient α of 1.51 eV Å roughly along [1 0 1], 1.23 along [0 1 0], and next to nothing at right angles to both. The spins mix Rashba's pattern with Dresselhaus's. Their component along any one axis makes up at most 53% of their squared length, with each direction of k weighted by its splitting squared. By the same measure, Rashba's pattern makes up 79%.", "Spins at the conduction edge: the band's two branches lie 28 meV apart. The edge lies 0.015 Å⁻¹ from the zone-boundary point k = (1, 0, −0.5), where time reversal makes them meet, and 9.1 meV lower than the band there. Near that point they part by 2αk, with a linear coefficient α of 0.91 eV Å along [0 1 0], 0.18 roughly along [0 0 1], and next to nothing at right angles to both. The spins keep mostly to one axis, along [3 0 −1]. Their component along it makes up 97% of their squared length, with each direction of k weighted by its splitting squared. By the same measure, Rashba's pattern makes up 64%."]}, "run_times": {"this_property": ["r²SCAN single point, 2 runs (8 atoms): 8 s (48 k-points) and 20 s (200 k-points) on 4 vCPUs (AMD EPYC).", "r²SCAN single point with band energies (8 atoms, 120 k-points, bands at 172 k-points): 15 s on 16 vCPUs (AMD EPYC).", "r²SCAN single point with band energies (8 atoms, 120 k-points, bands at 10 k-points): 13 s on 4 vCPUs (AMD EPYC).", "r²SCAN+SOC single point with band energies (8 atoms, 75 k-points, with a search for the band edges over many further k-points): 32 s on 16 vCPUs (AMD EPYC).", "Together these used 15 vCPU-minutes."]}}